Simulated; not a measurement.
{"formula": "Bi2MgAlO6", "space_group": "P2_1/c", "property": "orbital make-up of the electronic states", "method": {"name": "r²SCAN, with Löwdin's projections of the states", "program": "our DFT code", "known_error": "In our tests on 61 crystals, our DFT code and VASP agreed within 0.05 eV on a centre and 1 point on a share nine times in ten, but another choice of orbitals often changes a share by 10 to 60% of itself, and typically moves a centre by 0.1 eV, or by 0.3 for an early metal's d and 0.7 for a metal's p."}, "notes": ["Our DFT code projects the states on free atoms' orbitals, made orthogonal by Löwdin's method, and our own script averages over energy, so counts and shares are approximate.", "A shell's centre is the mean energy of the middle 80% of its filled states, over all its element's atoms, and its marks are the means around their 10% and 90% points. Its count includes its share of the bonds, so a formally empty shell has one too.", "What a shell has below the lowest energy that is counted, as in the 2s bands of N, O and F, is left out, so its count can be short.", "Energies are from the Fermi level, and states are counted down to −12 eV, or −17 for Bi 6s. A shell may have gaps between its marks, so its centre is a mean and needn't be a level. Weight in a distant band can pull a mark far out, and the centre too.", "Densities of states are of both spins, and are converged to about 5%, except beside narrow peaks and in dips. Those at the Fermi level are averaged over about 0.1 eV, so beside a steep edge they take in its tail.", "The rest of the states lies in shells that aren't named, such as most elements' outer s, or in no orbital, as between the atoms. Most metals' empty p shells aren't projected on, so their neighbours' counts and shares take in part of that weight.", "These states are calculated without spin–orbit coupling, which would split Bi 6p.", "The remaining notes are on the crystal's structure and ground state.", "Without a U, r²SCAN can turn an insulating oxide or halide with moments into a metal.", "r²SCAN can give a metal moments that are too large, or that the real one lacks, and can choose the wrong order."], "caution": "The crystal's structure or ground state is in some doubt; see the notes after the results.", "values": {"filled_shells": {"Bi 6s": {"electrons_per_atom": 1.7, "centre_eV": -8.52, "lower_mark_eV": -10.2, "upper_mark_eV": -0.5}, "Bi 6p": {"electrons_per_atom": 1.3, "centre_eV": -4.22, "lower_mark_eV": -5.6, "upper_mark_eV": -2.2}, "Al 3p": {"electrons_per_atom": 0.6, "centre_eV": -4.47, "lower_mark_eV": -7.6, "upper_mark_eV": -2.6}, "O 2p": {"electrons_per_atom": 5.1, "centre_eV": -2.97, "lower_mark_eV": -5.6, "upper_mark_eV": -1.1}}, "states_at_the_fermi_level_per_eV_per_atom": 0.4, "mean_states_per_eV_per_atom_in_ranges_from_the_fermi_level": {"−1.5 to 0 eV": 0.35, "−0.3 to 0 eV": 0.43, "0 to 0.3 eV": 0.3, "0 to 1.5 eV": 0.067}, "shares_at_the_fermi_level_percent": {"O 2p": 77, "Bi 6s": 19, "Bi 6p": 1, "the rest": 2}, "states_at_the_fermi_level_per_eV_per_atom_of_its_element": {"Bi 6s": 0.39, "Bi 6p": 0.025, "Al 3p": 0.016, "O 2p": 0.51}}, "structure": {"cell": {"a": 5.333, "b": 5.59, "c": 9.29, "beta": 124.73}, "sites": [["Bi", "4e", 0.2399, 0.053, 0.7489], ["Mg", "2a", 0, 0, 0], ["Al", "2d", 0.5, 0, 0.5], ["O", "4e", 0.1586, 0.1847, 0.455], ["O", "4e", 0.2707, 0.7082, 0.4511], ["O", "4e", 0.3595, 0.033, 0.2602]], "relaxed_in": "r²SCAN", "starting_structure": "a calculated one from the Alexandria database"}, "ground_state": {"method": "r²SCAN", "program": "our DFT code", "energy_above_hull_meV_per_atom": 92, "magnetic_order": "ferromagnetic", "kind_of_order_is_decided_in_this_method": false}, "notes_on_the_results": {"notes": ["Within 1.5 eV of the Fermi level the density of states, per eV and atom and averaged over about 0.1 eV, is highest (1.23) at the lower end of that range. Within 1.5 eV of the Fermi level it is lowest (0.000) at the upper end of that range.", "The remaining notes are on the crystal's structure and ground state.", "The magnetic order is undecided, since the lowest states are too close to rank with confidence.", "By the formula's charges, its Bi has a partly filled s shell, so in the real crystal those ions may split into two valences, and have no moments. In our tests the lowest forms of BaBiO₃, SrBiO₃ and BiO₂ had two Bi sites and no moments."]}, "run_times": {"this_property": ["Our DFT code, r²SCAN single point with density of states (20 atoms, 245 k-points, 1,404-point k-mesh for the density of states, spin-polarised): 2.0 min on 16 vCPUs (AMD EPYC)."]}}